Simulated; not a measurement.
{"formula": "EuMg2H6", "space_group": "P4/mmm", "property": "electric field gradients and quadrupole couplings", "method": {"name": "r²SCAN", "program": "dft", "known_error": "In our tests on 74 crystals, none a known magnet or with a U, 83 quadrupole couplings lay typically 10% from the measured ones, but small ones can be far off, and in four salts with nearly degenerate d orbitals Fe's Mössbauer splittings were mostly 1.6 to 3 times too large."}, "notes": ["The gradients are for atoms at rest. Vzz is the tensor's principal value of largest size. A coupling is the size of eQVzz/h, for the isotope's tabulated quadrupole moment Q (Stone, IAEA, INDC(NDS)-0833, 2021). A site's number counts its element's sites in the structure's order.", "Spin–orbit coupling is left out, which can move the gradients at and beside Eu. In our tests it moved some heavy elements' by next to nothing, and Bi's in Bi₂Se₃ by over half.", "We haven't compared a gradient at Eu with measurement, so the known error doesn't cover it.", "The gradients are those of the magnetic state, whose order, uneven filling of the orbitals or slight distortion can give a site a gradient or an asymmetry that the structure's symmetry forbids. Where it makes a site's atoms differ, the largest is given. An NQR line leaves out the hyperfine field of that order, which would split it.", "Our tests had no ²H.", "The remaining notes are on the crystal's structure and ground state.", "r²SCAN can make the volume of a compound of divalent Eu 5% too small.", "r²SCAN can choose the wrong magnetic order in a metal."], "caution": "Some of these results are doubtful; see the notes after them.", "structure": {"cell": {"a": 3.725, "c": 7.962}, "sites": [["Eu", "1a", 0, 0, 0], ["Mg", "2h", 0.5, 0.5, 0.2738], ["H", "1c", 0.5, 0.5, 0], ["H", "1d", 0.5, 0.5, 0.5], ["H", "4i", 0, 0.5, 0.208]], "relaxed_in": "r²SCAN", "starting_structure": "a calculated one from the Materials Project"}, "values": {"sites": {"Eu": {"Vzz_1e21_V_per_m2": 0.25, "asymmetry": 0.0, "isotope": "151Eu", "quadrupole_coupling_size_MHz": 5.42, "highest_NQR_line_MHz": 1.62}, "Mg": {"Vzz_1e21_V_per_m2": -0.71, "asymmetry": 0.0, "Vzz_axis": "along c (towards a neighbouring H)", "isotope": "25Mg", "quadrupole_coupling_size_MHz": 3.41, "highest_NQR_line_MHz": 1.02}, "H1": {"Vzz_1e21_V_per_m2": 0.15, "asymmetry": 0.0, "isotope": "2H", "quadrupole_coupling_size_MHz": 0.011, "highest_NQR_line_MHz": 0.008}, "H2": {"Vzz_1e21_V_per_m2": 1.13, "asymmetry": 0.0, "isotope": "2H", "quadrupole_coupling_size_MHz": 0.078, "highest_NQR_line_MHz": 0.059}, "H3": {"Vzz_1e21_V_per_m2": 0.5, "asymmetry": 0.04, "isotope": "2H", "quadrupole_coupling_size_MHz": 0.034, "highest_NQR_line_MHz": 0.026}}}, "ground_state": {"method": "r²SCAN", "program": "dft", "energy_above_hull_meV_per_atom": 0, "magnetic_order": "ferromagnetic", "kind_of_order_is_decided_in_this_method": false}, "notes_on_the_results": {"notes": ["At Eu, H1, H2 and H3, a coarser mesh of k-points may change the gradient by up to a quarter, or by 0.04 × 10²¹ V/m² where it is small.", "The remaining notes are on the crystal's structure and ground state.", "The magnetic order is undecided, since the lowest states are too close to rank with confidence.", "The gap depends on the order: in r²SCAN and on the same k-points, another state, with opposed spins and no net moment, has a gap of 0.21 eV.", "r²SCAN puts europium's filled 4f states too high, which often closes a gap, and then makes its magnetic order unreliable. In that functional the crystal's electrons nearly fill whole bands, so the real one may well be a semiconductor."]}, "run_times": {"this_property": ["r²SCAN single point with electric field gradients, 2 runs (9 atoms, spin-polarised): 17 s (1,690 k-points) and 57 s (3,388 k-points) on 16 vCPUs (AMD EPYC)."]}}